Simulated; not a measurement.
{"formula": "LaScMgGe2", "space_group": "I-4m2", "property": "electric field gradients and quadrupole couplings", "method": {"name": "r²SCAN", "program": "dft", "known_error": "In our tests on 74 crystals, 83 quadrupole couplings of various elements lay typically 10% from the measured ones, and within 25% four times in five, though small ones can be far off."}, "notes": ["The gradients are for atoms at rest. Vzz is the tensor's principal value of largest size. A coupling is the size of eQVzz/h, for the isotope's tabulated quadrupole moment Q (Stone, IAEA, INDC(NDS)-0833, 2021)."], "caution": "Some of these results are doubtful; see the notes after them.", "values": {"sites": {"La": {"Vzz_1e21_V_per_m2": 0.72, "asymmetry": 0.0, "isotope": "139La", "quadrupole_coupling_size_MHz": 3.6, "highest_NQR_line_MHz": 0.772}, "Sc": {"Vzz_1e21_V_per_m2": -1.68, "asymmetry": 0.0, "Vzz_axis": "along c", "isotope": "45Sc", "quadrupole_coupling_size_MHz": 8.95, "highest_NQR_line_MHz": 1.92}, "Mg": {"Vzz_1e21_V_per_m2": 0.45, "asymmetry": 0.0, "isotope": "25Mg", "quadrupole_coupling_size_MHz": 2.15, "highest_NQR_line_MHz": 0.646}, "Ge": {"Vzz_1e21_V_per_m2": -9.92, "asymmetry": 0.88, "isotope": "73Ge", "quadrupole_coupling_size_MHz": 47.0, "highest_NQR_line_MHz": 7.32}}}, "structure": {"cell": {"a": 4.383, "c": 11.911}, "sites": [["La", "2a", 0, 0, 0], ["Sc", "2c", 0, 0.5, 0.25], ["Mg", "2d", 0, 0.5, 0.75], ["Ge", "4e", 0, 0, 0.3894]], "relaxed_in": "r²SCAN", "starting_structure": "a calculated one from the Alexandria database"}, "ground_state": {"method": "r²SCAN", "program": "dft", "energy_above_hull_meV_per_atom": 39, "magnetic_order": "none"}, "notes_on_the_results": {"notes": ["At La, Mg and Ge, a coarser mesh of k-points may change the gradient by up to a quarter, or by 0.04 × 10²¹ V/m² where it is small.", "Where the asymmetry is near 1, Vzz's sign and axis say little."]}, "run_times": {"this_property": ["r²SCAN single point with electric field gradients (5 atoms, 4,000 k-points): 18 s on 16 vCPUs (AMD EPYC).", "r²SCAN single point with electric field gradients (5 atoms, 1,728 k-points): 35 s on 4 vCPUs (AMD EPYC).", "Together these used 7.1 vCPU-minutes."]}}